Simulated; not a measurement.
{"formula": "TaNi12Ga3", "space_group": "P4/mmm", "property": "magnetic ground state among collinear orders", "method": {"name": "r²SCAN", "program": "dft", "known_error": "On metals of V to Ni other than oxides and halides in our tests, it told rightly whether a magnet has a net moment or is an antiferromagnet in 82 of 96, made strong magnets' net moments 14% too large on average, and gave moments to 13 of 22 that have no magnetic order. Its competing phases and elements may have used any of our builds. Put on one zero, their energies agreed within 0.13 meV per atom in nine of ten, but about one magnetic run in fifty ended in another state."}, "notes": ["The moments are spins alone, and a site's is that within a sphere whose radius is about 0.4 of its atom's shortest bond.", "A label such as Ni2 counts that element's sites, in the structure's order.", "The values with spin–orbit coupling rest on a further run, with no atom moved and the spins started along c. All the others leave it out.", "Moments that are too large can reverse the polarisation's sign, as they do in iron.", "In our tests r²SCAN made most magnetic metals' net moments too large, a few by over half. A weak moment can be several times too large, and even a large one may not be real."], "caution": "Some of these results are doubtful; see the notes after them.", "values": {"magnetic_order": "ferromagnetic", "kind_of_order_is_decided_in_this_method": false, "net_moment_μB_per_formula_unit": 1.84, "magnetisation_T": 0.12, "site_moments_μB": {"Ni2": 0.43, "Ni3": 0.17, "Ni4": 0.04, "Ni5": 0.33}, "spin_polarisation_at_fermi_level_percent": -67, "with_spin_orbit": {"sizes_of_spin_moments_μB": {"Ni": {"from": 0.01, "to": 0.42}}, "net_spin_moment_μB_per_formula_unit": 1.73}, "without_it_on_the_same_k_points": {"sizes_of_spin_moments_μB": {"Ni": {"from": 0.01, "to": 0.43}}, "net_spin_moment_μB_per_formula_unit": 1.74}, "list_of_orders": [{"order": "parallel spins", "energy_meV_per_magnetic_atom": 0}, {"order": "spins opposed in none of the Ni2–Ni2 pairs at 3.57 Å and 1/5 of the Ni3–Ni3 pairs at 7.15 Å", "energy_meV_per_magnetic_atom": 0.4}, {"order": "spins opposed in half of the Ni2–Ni2 pairs at 3.57 Å and none of the Ni3–Ni3 pairs at 7.15 Å (0.2 μB on only 1/7 of the Ni)", "energy_meV_per_magnetic_atom": 23}]}, "structure": {"cell": {"a": 3.574, "c": 14.145}, "sites": [["Ta", "1a", 0, 0, 0], ["Ni", "1c", 0.5, 0.5, 0], ["Ni", "1d", 0.5, 0.5, 0.5], ["Ni", "2h", 0.5, 0.5, 0.2528], ["Ni", "4i", 0, 0.5, 0.1284], ["Ni", "4i", 0, 0.5, 0.3768], ["Ga", "1b", 0, 0, 0.5], ["Ga", "2g", 0, 0, 0.255]], "relaxed_in": "r²SCAN", "starting_structure": "a calculated one from the Alexandria database"}, "ground_state": {"method": "r²SCAN", "program": "dft", "energy_above_hull_meV_per_atom": 1}, "notes_on_the_results": {"notes": ["By their coarse meshes of k-points, the list's energies can be several meV off.", "The polarisation is averaged over about 0.1 eV, and is negative since it favours the minority spin.", "The magnetic order is undecided, since the lowest states are too close to rank with confidence. One of them has opposed spins and no net moment, and the values are for another. DFT often gives a metal weak moments that the real one lacks, so this one's may not be real.", "This is the lowest state found from 42 collinear starts. The list's distances and energies, per magnetic atom, are from rougher runs with fewer k-points, on the structure relaxed from parallel spins. With the full k-points, and relaxed only where that promised a gain, the best other state lies 0.3 meV per magnetic atom higher. The list leaves out the state without moments, which lies at +25. The atoms that count as magnetic here are 5/12 of the Ni."]}}